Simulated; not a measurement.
{"formula": "Sc2Br2Cl", "space_group": "C2/m", "property": "relaxed structure and formation energy", "method": {"name": "r²SCAN+rVV10", "program": "dft", "known_error": "On crystals of molecules or chains in our tests, it missed measured formation enthalpies by 0.07 eV per atom and volumes by 3% on average. Its competing phases and elements may have used any of our builds. Put on one zero, their energies agreed within 0.13 meV per atom in nine of ten, but about one magnetic run in fifty ended in another state."}, "notes": ["A learned potential took the relaxation's first steps, and DFT finished it. No distortion of lower symmetry was looked for, except any that an order of spins or orbitals brings, so the crystal may be unstable against one.", "The hull is built from a list of measured and predicted phases of these elements, in the same method. Most of those were relaxed by a learned potential and then loosely by DFT, which in a few left the potential's cell as it was.", "In our tests the cohesive energies of 22 transition metals missed by 0.4 eV per atom on average, and a compound carries its elements' errors in proportion.", "A label such as Sc1 counts that element's sites, in the structure's order.", "The formation energy is relative to hcp Sc (ferromagnetic in r²SCAN+rVV10, unlike the real metal; the moments lower that metal by about 40 meV per Sc atom), solid Br₂ and Cl₂ molecules.", "Our list of phases has no other structure of this formula, so none was compared."], "caution": "Some of these results are doubtful; see the notes after them.", "structure": {"cell": {"a": 16.156, "b": 3.602, "c": 9.593, "beta": 108.4}, "sites": [["Sc", "4i", 0.0747, 0, 0.2518], ["Sc", "4i", 0.4157, 0, 0.0337], ["Br", "4i", 0.2048, 0, 0.1377], ["Br", "4i", 0.3673, 0, 0.5383], ["Cl", "4i", 0.0828, 0, 0.7678]], "relaxed_in": "r²SCAN+rVV10", "before_relaxation": {"source": "a calculated one from the Open Quantum Materials Database", "space_group": "C2/m", "cell": {"a": 17.25, "b": 3.622, "c": 9.834, "beta": 109.51}, "sites": [["Sc", "4i", 0.0744, 0, 0.2487], ["Sc", "4i", 0.4219, 0, 0.0344], ["Br", "4i", 0.1943, 0, 0.1317], ["Br", "4i", 0.3652, 0, 0.5451], ["Cl", "4i", 0.0743, 0, 0.769]]}}, "values": {"formation_energy_eV_per_atom": -1.779, "energy_above_hull_meV_per_atom": 1, "cohesive_energy_eV_per_atom": 4.32, "band_gap_eV": 0.72, "gap_is_direct": false, "least_direct_gap_eV": 0.97, "density_g_per_cm3": 3.58, "volume_Å3_per_atom": 26.49, "magnetic_order": "none", "dimensions_of_bonding": 1, "is_polar": false, "nearest_neighbours_Å": {"Sc–Cl": 2.49, "Sc–Br": 2.64}, "neighbours": {"Sc1": "1 Cl at 2.49 Å, 3 Br (2 at 2.64 and 1 at 2.66 Å) and 6 Sc (2 at 3.29, 2 at 3.32 and 2 at 3.60 Å)", "Sc2": "2 Cl at 2.62 Å, 2 Br at 2.78 Å and 7 Sc at 2.99 to 3.60 Å", "Br1": "3 Sc (1 at 2.66 and 2 at 2.78 Å)", "Br2": "2 Sc at 2.64 Å (86° apart)", "Cl": "3 Sc (1 at 2.49 and 2 at 2.62 Å)"}, "lowest_mixture_of_other_formulas": [{"formula": "Sc2Br3", "space_group": "C2/m", "share_of_atoms": 0.5, "formation_energy_eV_per_atom": -1.622, "structure_is_from": "Alexandria"}, {"formula": "Sc2BrCl2", "space_group": "C2/m", "share_of_atoms": 0.5, "formation_energy_eV_per_atom": -1.936, "structure_is_from": "OQMD"}], "energy_above_that_mixture_meV_per_atom": 1}, "notes_on_the_results": {"notes": ["Through its 3 Br and 1 Cl, Sc1 shares corners with 6 Sc (Sc–Cl/Br–Sc 75 to 86°). Through its 2 Br and 2 Cl, Sc2 shares edges with 2 Sc, and corners with 4 Sc (Sc–Cl/Br–Sc 75 to 80°).", "The strongest bonds, judged by their lengths, form chains, and the shortest contact between those is Br–Cl at 3.73 Å.", "No moments survive from a start with parallel spins.", "The band gap is indirect, from Γ to a point near k = (0.01, 0.45, 0.49). The least direct gap lies at Γ. Here k is in the reciprocal axes of the conventional cell.", "At its size, the gap in r²SCAN+rVV10 is typically 20 to 40% too narrow, by our tests, and can be under half the real one."]}, "run_times": {"relaxation_and_ground_state": ["The learned potential PET-MAD, first guess at the structure, which DFT may not use (10 atoms): 10 s on 4 vCPUs (Intel Xeon).", "r²SCAN+rVV10 single point, 2 runs (10 atoms): 13 s (40 k-points, spin-polarised) and 16 s (192 k-points) on 4 vCPUs (Intel Xeon 6975P-C).", "r²SCAN+rVV10 relaxation, 2 runs (10 atoms): 22 s (81 k-points, 9 steps) and 40 s (160 k-points, 2 steps) on 4 vCPUs.", "r²SCAN+rVV10 single point with band energies, 3 runs (10 atoms, 96 k-points): from 6 s (bands at 15 k-points) to 41 s (bands at 138 k-points) on 4 vCPUs, summing to 71 s.", "Together these used 11 vCPU-minutes."]}}